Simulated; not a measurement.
{"material": "Ag(111) on TaN-ended TaN(10−11) (tungsten carbide structure)", "family": "metal films on conducting carbides and nitrides", "design": {"metal": "Ag(111)", "substrate": "theta-TaN(10-11):TaN"}, "interface": "Ag(111) on TaN-ended TaN(10−11) (tungsten carbide structure)", "metal_structure": "fcc", "model": "A clean film on a clean face, at 0 K. It is strained to a common cell with at least six of its atoms to a layer, and never to a smaller one or a multiple of that, even where the two lattices match, so it usually meets the face at many different sites. The work of adhesion is the work to part them, or twice the metal's surface energy if that is less. The contact angle follows from it by the Young–Dupré equation.", "method": "r²SCAN+rVV10 with PAW at 450 eV, in the DFT code. The learned potential PET-MAD searched for the face's reconstruction and the film's placing, and DFT relaxed the lowest that it found, with the ceramic's lower half held and the film's outer layers rigid. There is no dipole correction. Each material's crystal and surface energy, and an insulator's band edges, were calculated once beforehand, and aren't among this design's timed runs.", "check_against_measurements": {"summary": "The work of adhesion was compared with published wetting, mostly read at second hand (Samsonov 1980, Xiao 1996, Nicholas 1998, Frage 2002, and others). Nearly all is of liquid drops, whose works were divided by 0.78, the median ratio of the liquids' measured tensions to the calculated surface energies. Only six pairs on these crystals were scored, too few for a verdict. Changes between Ag, Cu, Co and Ni on TiN were 0.89 J/m² off, against 1.68 for predicting none. The one change of substrate was 2.7 J/m² off, against a single doubtful angle for Co on ZrN, so the least change is supported only for a change of metal. On TiN and TiC, Ag, Cu, Co and Sn came out 0.5 to 1.2 J/m² too high. Pairs that reacted in the laboratory or were disputed were left out, though some are allowed here, such as Co on TiC. The angle was not scored, and the height is unchecked. Those six are all on the rock salt structure. Two that were found later, Cu on Mo₂C and Ag on Ti₂SnC, were missed by 0.1 and 0.2 J/m². The second was calculated to wet fully, so its value is just twice silver's surface energy. The other structures are unchecked, as are films of Sb, Bi and compounds.", "properties": {"work of adhesion": {"bar": "missed, with an error in a change of 1.30 J/m² where at most 0.45 was allowed, on 4 independent changes where 8 were needed", "least_change_taken_as_resolved": "1.5 J/m²"}}}, "warnings": ["This face's ending names its highest atoms, or an ionic crystal's highest cation, which needn't make up its whole outer plane."], "work_of_adhesion_J_per_m2": 1.96, "work_to_part_J_per_m2": 1.96, "work_to_part_before_sides_relax_J_per_m2": 2.12, "work_to_part_by_PET_MAD_J_per_m2": 1.52, "given_back_as_sides_relax_J_per_m2": {"film": 0.05, "ceramic": 0.11}, "contact_angle_degrees": 54, "metal_surface_energy_J_per_m2": 1.24, "ceramic_surface_energy_mean_of_both_faces_J_per_m2": 3.71, "first_layer_above_highest_ceramic_atom_angstrom": 2.46, "first_layer_to_nearest_ceramic_atom": {"Ag–N": {"least_angstrom": 2.43, "mean_angstrom": 2.81, "film_atoms": 8, "film_atoms_near_the_least": 4, "near_means_within_angstrom": 0.35}, "Ag–Ta": {"least_angstrom": 2.83, "mean_angstrom": 2.97, "film_atoms": 8, "film_atoms_near_the_least": 7, "near_means_within_angstrom": 0.35}}, "in_the_top_angstrom_of_a_cell_of_the_bare_face": "1 N and 1 Ta", "area_angstrom2": 56.2, "film_principal_strains": [0.029, -0.0503], "angle_as_laid_between_film_shortest_in_plane_bond_and_face_shortest_repeat_degrees": 20.5, "k_mesh": [4, 3, 1], "crystals": ["TaN is indexed in P-6m2, with a = 2.930 Å, c = 2.880 Å, as DFT relaxed it. It started from the Crystallography Open Database's entry 1538016, which PET-MAD relaxed first."], "structure_relaxed_by_PET_MAD": {"cell_angstrom": [[5.153, -2.737, 0.0], [5.083, 8.212, 0.0], [0.0, 0.0, 28.432]], "elements": ["N", "N", "N", "N", "N", "Ta", "Ta", "Ta", "Ta", "Ta", "N", "N", "N", "N", "N", "Ta", "Ta", "Ta", "Ta", "Ta", "N", "N", "N", "N", "N", "Ta", "Ta", "Ta", "Ta", "Ta", "N", "N", "N", "N", "N", "Ta", "Ta", "Ta", "Ta", "Ta", "N", "N", "N", "N", "N", "Ta", "Ta", "Ta", "Ta", "Ta", "Ag", "Ag", "Ag", "Ag", "Ag", "Ag", "Ag", "Ag", "Ag", "Ag", "Ag", "Ag", "Ag", "Ag", "Ag", "Ag", "Ag", "Ag", "Ag", "Ag", "Ag", "Ag", "Ag", "Ag", "Ag", "Ag", "Ag", "Ag", "Ag", "Ag", "Ag", "Ag"], "positions_angstrom": [[4.046, 3.121, 13.281], [0.983, 0.37, 13.29], [5.105, 0.382, 13.283], [8.176, 3.124, 13.264], [7.125, 5.856, 13.275], [6.231, 3.943, 13.151], [3.15, 1.212, 13.154], [7.252, 1.208, 13.137], [5.17, 6.667, 13.134], [4.197, -1.53, 13.145], [5.181, 5.109, 11.521], [2.106, 2.377, 11.521], [6.221, 2.373, 11.524], [9.288, 5.114, 11.518], [3.157, -0.358, 11.526], [4.166, 3.16, 11.196], [1.106, 0.423, 11.196], [5.212, 0.424, 11.192], [8.28, 3.161, 11.183], [7.234, 5.898, 11.188], [3.161, 4.341, 9.59], [5.249, -1.133, 9.591], [4.204, 1.606, 9.591], [7.268, 4.342, 9.588], [6.224, 7.081, 9.59], [5.224, 5.13, 9.279], [2.16, 2.392, 9.279], [6.268, 2.392, 9.279], [9.332, 5.13, 9.279], [3.204, -0.345, 9.279], [5.274, 3.58, 7.664], [2.211, 0.843, 7.664], [6.319, 0.843, 7.664], [4.23, 6.318, 7.664], [8.338, 6.318, 7.664], [3.21, 4.36, 7.373], [5.299, -1.114, 7.373], [4.254, 1.623, 7.373], [7.318, 4.36, 7.373], [6.273, 7.097, 7.373], [3.295, 2.825, 5.837], [0.232, 0.087, 5.837], [4.34, 0.087, 5.837], [7.404, 2.825, 5.837], [6.359, 5.562, 5.837], [5.294, 3.588, 5.5], [2.231, 0.85, 5.5], [6.339, 0.85, 5.5], [4.25, 6.325, 5.5], [8.358, 6.325, 5.5], [8.59, 3.467, 15.646], [11.176, 10.372, 15.725], [11.239, 7.637, 15.562], [8.573, 6.176, 15.832], [11.113, 2.18, 15.842], [13.765, 8.877, 15.74], [13.743, 6.115, 15.901], [11.133, 4.922, 15.811], [10.21, 3.504, 18.175], [12.79, 10.309, 18.122], [12.781, 7.573, 18.148], [10.23, 6.255, 18.175], [7.655, 4.822, 18.175], [15.34, 8.954, 18.182], [10.246, 8.967, 18.173], [12.774, 4.819, 18.227], [11.868, 3.464, 20.58], [9.309, 2.096, 20.58], [14.409, 7.57, 20.58], [11.85, 6.201, 20.58], [9.292, 4.833, 20.58], [6.733, 3.464, 20.58], [11.833, 8.939, 20.58], [9.274, 7.57, 20.58], [8.444, 3.464, 22.932], [10.968, 10.307, 22.932], [10.986, 7.57, 22.932], [8.427, 6.201, 22.932], [11.021, 2.096, 22.932], [13.545, 8.939, 22.932], [13.562, 6.201, 22.932], [11.003, 4.833, 22.932]]}, "structure_relaxed_by_DFT": {"cell_angstrom": [[5.153, -2.737, 0.0], [5.083, 8.212, 0.0], [0.0, 0.0, 28.432]], "elements": ["N", "N", "N", "N", "N", "Ta", "Ta", "Ta", "Ta", "Ta", "N", "N", "N", "N", "N", "Ta", "Ta", "Ta", "Ta", "Ta", "N", "N", "N", "N", "N", "Ta", "Ta", "Ta", "Ta", "Ta", "N", "N", "N", "N", "N", "Ta", "Ta", "Ta", "Ta", "Ta", "N", "N", "N", "N", "N", "Ta", "Ta", "Ta", "Ta", "Ta", "Ag", "Ag", "Ag", "Ag", "Ag", "Ag", "Ag", "Ag", "Ag", "Ag", "Ag", "Ag", "Ag", "Ag", "Ag", "Ag", "Ag", "Ag", "Ag", "Ag", "Ag", "Ag", "Ag", "Ag", "Ag", "Ag", "Ag", "Ag", "Ag", "Ag", "Ag", "Ag"], "positions_angstrom": [[4.012, 3.1, 13.274], [0.946, 0.353, 13.275], [5.061, 0.36, 13.262], [8.15, 3.098, 13.255], [7.095, 5.827, 13.261], [6.254, 3.929, 13.121], [3.176, 1.223, 13.119], [7.26, 1.214, 13.119], [5.207, 6.665, 13.11], [4.214, -1.533, 13.128], [5.177, 5.104, 11.512], [2.101, 2.369, 11.512], [6.215, 2.367, 11.51], [9.285, 5.104, 11.514], [3.153, -0.365, 11.519], [4.157, 3.154, 11.188], [1.097, 0.413, 11.186], [5.201, 0.415, 11.182], [8.274, 3.154, 11.178], [7.227, 5.888, 11.179], [3.165, 4.341, 9.588], [5.254, -1.133, 9.589], [4.208, 1.606, 9.589], [7.274, 4.342, 9.585], [6.228, 7.08, 9.586], [5.224, 5.13, 9.279], [2.16, 2.392, 9.279], [6.268, 2.392, 9.279], [9.332, 5.13, 9.279], [3.204, -0.345, 9.279], [5.274, 3.58, 7.664], [2.211, 0.843, 7.664], [6.319, 0.843, 7.664], [4.23, 6.318, 7.664], [8.338, 6.318, 7.664], [3.21, 4.36, 7.373], [5.299, -1.114, 7.373], [4.254, 1.623, 7.373], [7.318, 4.36, 7.373], [6.273, 7.097, 7.373], [3.295, 2.825, 5.837], [0.232, 0.087, 5.837], [4.34, 0.087, 5.837], [7.404, 2.825, 5.837], [6.359, 5.562, 5.837], [5.294, 3.588, 5.5], [2.231, 0.85, 5.5], [6.339, 0.85, 5.5], [4.25, 6.325, 5.5], [8.358, 6.325, 5.5], [8.649, 3.469, 15.605], [11.228, 10.396, 15.7], [11.286, 7.663, 15.552], [8.592, 6.176, 15.82], [11.14, 2.192, 15.796], [13.802, 8.866, 15.715], [13.777, 6.107, 15.86], [11.161, 4.94, 15.798], [10.213, 3.499, 18.112], [12.806, 10.316, 18.068], [12.786, 7.577, 18.085], [10.24, 6.258, 18.125], [7.655, 4.826, 18.117], [15.346, 8.944, 18.118], [10.257, 8.968, 18.103], [12.78, 4.825, 18.166], [11.852, 3.479, 20.479], [9.293, 2.11, 20.479], [14.393, 7.585, 20.479], [11.834, 6.216, 20.479], [9.276, 4.848, 20.479], [6.717, 3.479, 20.479], [11.817, 8.954, 20.479], [9.258, 7.585, 20.479], [8.428, 3.479, 22.832], [10.952, 10.322, 22.832], [10.97, 7.585, 22.832], [8.411, 6.216, 22.832], [11.005, 2.11, 22.832], [13.529, 8.954, 22.832], [13.546, 6.216, 22.832], [10.987, 4.848, 22.832]]}, "run_times": ["search of a film's placings with PET-MAD (82 atoms): 26 s on 16 vCPUs (AMD EPYC).", "r²SCAN+rVV10 relaxation of a slab, 5 runs (32 to 82 atoms): 23 to 141 s each on 16 vCPUs (AMD EPYC)."]}